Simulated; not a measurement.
{"material": "amorphous Ta₀.₆Dy₀.₄O₂.₁ on 4H-SiC", "family": "amorphous insulators on GaN and silicon carbide", "design": {"channel": "4H-SiC", "host": "Ta", "guest": "Dy", "share": 0.4, "nitrogen": 0}, "what": "one periodic stack of amorphous Ta₀.₆Dy₀.₄O₂.₁ and 4H-SiC(0001), with two interfaces", "formula": "Dy12Ta18C120H24O75Si120", "method": "Quenched from the melt with the learned potential PET-MAD, and partly relaxed in r²SCAN (our DFT code) with the channel's inner planes held. The barriers use this stack's line-up, HSE06 edges for the channel, and dielectric-dependent PBE0 edges for the vibrating glass. The channel is two mirrored halves, whose backs are capped with hydrogen and face each other across a gap.", "check_against_measurements": {"summary": "Barriers for holes were compared with 18 photoemission values from three groups, mostly of simple oxides on GaN. A change of insulator within one group's values was 0.63 eV off, against 1.03 eV for predicting no change, but among the metal oxides alone it was hardly better than predicting no change. Barriers for electrons failed the same check (1.6 eV off, no better than no change), and oxynitrides, the interface's own dipole and the other properties are unchecked.", "properties": {"barrier for holes": {"bar": "missed, with an error in a change of 0.63 eV, where 0.5 was allowed and predicting no change gives 1.03", "least_change_taken_as_resolved": "0.65 eV"}}, "failed": {"barrier for electrons": "an error in a change of 1.63 eV, against a bar of 0.50 and 1.60 for predicting no change"}}, "known_limit": "Against 12 measured cases on GaN and SiC, ten of this method's conduction edges were within about 0.8 eV, as often high as low. MgO's was about 3 eV too low, and that of an oxide of Al and Ti 1.5 eV too high. So a change in the barrier for electrons between insulators was no better than predicting none. Where our DFT code holds a lanthanide's 4f shell in the core, it uses pslibrary's PAW files with an added f projector. That projector was set by agreement with VASP, so a repeat in VASP isn't wholly independent.", "caveats": ["The learned potential treated Dy as Y. DFT has Dy with its 4f shell in the core, so the edges leave out any 4f levels.", "By our own rule, a cell is partly crystallised if its cations' strongest Bragg peak is over half a perfect crystal's. Glassy ones have 0.15 to 0.4 of it, and some lie between.", "The hybrid's gaps of these glasses can miss those of real films by about 2 eV either way. Silica's is 9.9 eV against a measured 8.9 (Afanas'ev and Stesmans, 2000), and MgO's barriers on GaN are 2.3 eV for holes and 0.1 for electrons, against a measured 1.2 and 2.8 (Supardan and colleagues, 2019)."], "quench_ps": 13.8, "partly_crystallised": false, "strongest_bragg_peak_of_the_cations": 0.233, "barriers_ev": {"electrons": 0.463, "holes": 2.355}, "r2scan_gap_at_one_k_point_ev": 2.282, "largest_force_left_ev_angstrom": 0.063, "structure_from_learned_potential": {"lattice_angstrom": [[9.228, 5.328, 0.0], [-9.228, 5.328, 0.0], [0.0, 0.0, 44.683]], "sites_fractional": [["Si", 0.9959, 0.5009, 0.6154], ["Si", 0.168, 0.8371, 0.6158], ["Si", 0.9969, 0.0014, 0.6145], ["Si", 0.1679, 0.3357, 0.6123], ["Si", 0.3321, 0.6686, 0.6123], ["Si", 0.3351, 0.1699, 0.6152], ["Si", 0.5004, 0.5033, 0.6112], ["Si", 0.666, 0.8356, 0.6125], ["Si", 0.5014, 0.0019, 0.6123], ["Si", 0.6633, 0.3342, 0.6134], ["Si", 0.8328, 0.6691, 0.6126], ["Si", 0.8311, 0.168, 0.6132], ["C", 0.1644, 0.6684, 0.6005], ["C", 0.3329, 0.0029, 0.6002], ["C", 0.1661, 0.1665, 0.6006], ["C", 0.3331, 0.5023, 0.5982], ["C", 0.4993, 0.8332, 0.5985], ["C", 0.4974, 0.3346, 0.5992], ["C", 0.6669, 0.6694, 0.5985], ["C", 0.8328, 0.0023, 0.5991], ["C", 0.6675, 0.1696, 0.5988], ["C", 0.8317, 0.5016, 0.5994], ["C", 0.0012, 0.8368, 0.6003], ["C", 0.9994, 0.3349, 0.6002], ["Si", 0.1658, 0.6671, 0.5577], ["Si", 0.3328, 0.0006, 0.5576], ["Si", 0.1665, 0.1661, 0.5575], ["Si", 0.3332, 0.5005, 0.5564], ["Si", 0.4998, 0.8331, 0.5567], ["Si", 0.4992, 0.3329, 0.557], ["Si", 0.6668, 0.6671, 0.5565], ["Si", 0.8333, 0.0005, 0.557], ["Si", 0.6671, 0.1673, 0.5569], ["Si", 0.8333, 0.5003, 0.5573], ["Si", 0.0006, 0.8341, 0.5576], ["Si", 0.9996, 0.3337, 0.5574], ["C", 0.1667, 0.5, 0.543], ["C", 0.3333, 0.8333, 0.543], ["C", 0.1667, 1.0, 0.543], ["C", 0.3333, 0.3333, 0.543], ["C", 0.5, 0.6667, 0.543], ["C", 0.5, 0.1667, 0.543], ["C", 0.6667, 0.5, 0.543], ["C", 0.8333, 0.8333, 0.543], ["C", 0.6667, 1.0, 0.543], ["C", 0.8333, 0.3333, 0.543], ["C", 0.0, 0.6667, 0.543], ["C", 0.0, 0.1667, 0.543], ["Si", 0.1667, 0.5, 0.5006], ["Si", 0.3333, 0.8333, 0.5006], ["Si", 0.1667, 1.0, 0.5006], ["Si", 0.3333, 0.3333, 0.5006], ["Si", 0.5, 0.6667, 0.5006], ["Si", 0.5, 0.1667, 0.5006], ["Si", 0.6667, 0.5, 0.5006], ["Si", 0.8333, 0.8333, 0.5006], ["Si", 0.6667, 1.0, 0.5006], ["Si", 0.8333, 0.3333, 0.5006], ["Si", 0.0, 0.6667, 0.5006], ["Si", 0.0, 0.1667, 0.5006], ["C", 0.1667, 0.6667, 0.4865], ["C", 0.3333, 0.0, 0.4865], ["C", 0.1667, 0.1667, 0.4865], ["C", 0.3333, 0.5, 0.4865], ["C", 0.5, 0.8333, 0.4865], ["C", 0.5, 0.3333, 0.4865], ["C", 0.6667, 0.6667, 0.4865], ["C", 0.8333, 0.0, 0.4865], ["C", 0.6667, 0.1667, 0.4865], ["C", 0.8333, 0.5, 0.4865], ["C", 0.0, 0.8333, 0.4865], ["C", 0.0, 0.3333, 0.4865], ["Si", 0.1667, 0.6667, 0.4442], ["Si", 0.3333, 0.0, 0.4442], ["Si", 0.1667, 0.1667, 0.4442], ["Si", 0.3333, 0.5, 0.4442], ["Si", 0.5, 0.8333, 0.4442], ["Si", 0.5, 0.3333, 0.4442], ["Si", 0.6667, 0.6667, 0.4442], ["Si", 0.8333, 0.0, 0.4442], ["Si", 0.6667, 0.1667, 0.4442], ["Si", 0.8333, 0.5, 0.4442], ["Si", 0.0, 0.8333, 0.4442], ["Si", 0.0, 0.3333, 0.4442], ["C", 1.0, 0.5, 0.4303], ["C", 0.1667, 0.8333, 0.4303], ["C", 0.0, 0.0, 0.4303], ["C", 0.1667, 0.3333, 0.4303], ["C", 0.3333, 0.6667, 0.4303], ["C", 0.3333, 0.1667, 0.4303], ["C", 0.5, 0.5, 0.4303], ["C", 0.6667, 0.8333, 0.4303], ["C", 0.5, 1.0, 0.4303], ["C", 0.6667, 0.3333, 0.4303], ["C", 0.8333, 0.6667, 0.4303], ["C", 0.8333, 0.1667, 0.4303], ["Si", 1.0, 0.5, 0.3879], ["Si", 0.1667, 0.8333, 0.3879], ["Si", 0.0, 0.0, 0.3879], ["Si", 0.1667, 0.3333, 0.3879], ["Si", 0.3333, 0.6667, 0.3879], ["Si", 0.3333, 0.1667, 0.3879], ["Si", 0.5, 0.5, 0.3879], ["Si", 0.6667, 0.8333, 0.3879], ["Si", 0.5, 1.0, 0.3879], ["Si", 0.6667, 0.3333, 0.3879], ["Si", 0.8333, 0.6667, 0.3879], ["Si", 0.8333, 0.1667, 0.3879], ["C", 0.1667, 0.6667, 0.3738], ["C", 0.3333, 0.0, 0.3738], ["C", 0.1667, 0.1667, 0.3738], ["C", 0.3333, 0.5, 0.3738], ["C", 0.5, 0.8333, 0.3738], ["C", 0.5, 0.3333, 0.3738], ["C", 0.6667, 0.6667, 0.3738], ["C", 0.8333, 0.0, 0.3738], ["C", 0.6667, 0.1667, 0.3738], ["C", 0.8333, 0.5, 0.3738], ["C", 0.0, 0.8333, 0.3738], ["C", 0.0, 0.3333, 0.3738], ["H", 0.1667, 0.6667, 0.3498], ["H", 0.3333, 0.0, 0.3498], ["H", 0.1667, 0.1667, 0.3498], ["H", 0.3333, 0.5, 0.3498], ["H", 0.5, 0.8333, 0.3498], ["H", 0.5, 0.3333, 0.3498], ["H", 0.6667, 0.6667, 0.3498], ["H", 0.8333, 0.0, 0.3498], ["H", 0.6667, 0.1667, 0.3498], ["H", 0.8333, 0.5, 0.3498], ["H", 0.0, 0.8333, 0.3498], ["H", 0.0, 0.3333, 0.3498], ["Si", 0.9997, 0.5038, 0.0005], ["Si", 0.1667, 0.8394, 0.9996], ["Si", 0.0002, 0.9995, 0.9996], ["Si", 0.1678, 0.3351, 0.9994], ["Si", 0.3344, 0.6693, 0.9991], ["Si", 0.3367, 0.1696, 0.0015], ["Si", 0.5, 0.5016, 0.9988], ["Si", 0.6619, 0.8362, 0.9983], ["Si", 0.4968, 0.0003, 0.0], ["Si", 0.6678, 0.3363, 0.001], ["Si", 0.8331, 0.6696, 0.9998], ["Si", 0.8335, 0.1683, 0.0002], ["C", 0.1672, 0.6703, 0.0127], ["C", 0.3334, 0.0013, 0.0149], ["C", 0.1667, 0.1671, 0.0138], ["C", 0.3336, 0.5025, 0.0133], ["C", 0.4987, 0.8354, 0.0141], ["C", 0.502, 0.3368, 0.0145], ["C", 0.6665, 0.671, 0.0129], ["C", 0.8326, 0.0009, 0.0128], ["C", 0.6658, 0.1671, 0.0136], ["C", 0.8335, 0.5034, 0.0144], ["C", 0.9991, 0.8341, 0.0142], ["C", 0.9998, 0.3357, 0.0139], ["Si", 0.167, 0.6674, 0.0559], ["Si", 0.3333, 0.9999, 0.0567], ["Si", 0.1665, 0.1666, 0.0561], ["Si", 0.3335, 0.5006, 0.0558], ["Si", 0.4998, 0.8335, 0.0562], ["Si", 0.5004, 0.3342, 0.0565], ["Si", 0.6665, 0.6677, 0.0557], ["Si", 0.833, 0.9999, 0.0559], ["Si", 0.6663, 0.1664, 0.0563], ["Si", 0.8333, 0.5009, 0.0565], ["Si", 0.9999, 0.8335, 0.0563], ["Si", 0.0, 0.3337, 0.0562], ["C", 0.1667, 0.5, 0.0703], ["C", 0.3333, 0.8333, 0.0703], ["C", 0.1667, 1.0, 0.0703], ["C", 0.3333, 0.3333, 0.0703], ["C", 0.5, 0.6667, 0.0703], ["C", 0.5, 0.1667, 0.0703], ["C", 0.6667, 0.5, 0.0703], ["C", 0.8333, 0.8333, 0.0703], ["C", 0.6667, 1.0, 0.0703], ["C", 0.8333, 0.3333, 0.0703], ["C", 0.0, 0.6667, 0.0703], ["C", 0.0, 0.1667, 0.0703], ["Si", 0.1667, 0.5, 0.1127], ["Si", 0.3333, 0.8333, 0.1127], ["Si", 0.1667, 1.0, 0.1127], ["Si", 0.3333, 0.3333, 0.1127], ["Si", 0.5, 0.6667, 0.1127], ["Si", 0.5, 0.1667, 0.1127], ["Si", 0.6667, 0.5, 0.1127], ["Si", 0.8333, 0.8333, 0.1127], ["Si", 0.6667, 1.0, 0.1127], ["Si", 0.8333, 0.3333, 0.1127], ["Si", 0.0, 0.6667, 0.1127], ["Si", 0.0, 0.1667, 0.1127], ["C", 0.1667, 0.6667, 0.1268], ["C", 0.3333, 0.0, 0.1268], ["C", 0.1667, 0.1667, 0.1268], ["C", 0.3333, 0.5, 0.1268], ["C", 0.5, 0.8333, 0.1268], ["C", 0.5, 0.3333, 0.1268], ["C", 0.6667, 0.6667, 0.1268], ["C", 0.8333, 0.0, 0.1268], ["C", 0.6667, 0.1667, 0.1268], ["C", 0.8333, 0.5, 0.1268], ["C", 0.0, 0.8333, 0.1268], ["C", 0.0, 0.3333, 0.1268], ["Si", 0.1667, 0.6667, 0.1691], ["Si", 0.3333, 0.0, 0.1691], ["Si", 0.1667, 0.1667, 0.1691], ["Si", 0.3333, 0.5, 0.1691], ["Si", 0.5, 0.8333, 0.1691], ["Si", 0.5, 0.3333, 0.1691], ["Si", 0.6667, 0.6667, 0.1691], ["Si", 0.8333, 0.0, 0.1691], ["Si", 0.6667, 0.1667, 0.1691], ["Si", 0.8333, 0.5, 0.1691], ["Si", 0.0, 0.8333, 0.1691], ["Si", 0.0, 0.3333, 0.1691], ["C", 1.0, 0.5, 0.183], ["C", 0.1667, 0.8333, 0.183], ["C", 0.0, 0.0, 0.183], ["C", 0.1667, 0.3333, 0.183], ["C", 0.3333, 0.6667, 0.183], ["C", 0.3333, 0.1667, 0.183], ["C", 0.5, 0.5, 0.183], ["C", 0.6667, 0.8333, 0.183], ["C", 0.5, 1.0, 0.183], ["C", 0.6667, 0.3333, 0.183], ["C", 0.8333, 0.6667, 0.183], ["C", 0.8333, 0.1667, 0.183], ["Si", 1.0, 0.5, 0.2254], ["Si", 0.1667, 0.8333, 0.2254], ["Si", 0.0, 0.0, 0.2254], ["Si", 0.1667, 0.3333, 0.2254], ["Si", 0.3333, 0.6667, 0.2254], ["Si", 0.3333, 0.1667, 0.2254], ["Si", 0.5, 0.5, 0.2254], ["Si", 0.6667, 0.8333, 0.2254], ["Si", 0.5, 1.0, 0.2254], ["Si", 0.6667, 0.3333, 0.2254], ["Si", 0.8333, 0.6667, 0.2254], ["Si", 0.8333, 0.1667, 0.2254], ["C", 0.1667, 0.6667, 0.2395], ["C", 0.3333, 0.0, 0.2395], ["C", 0.1667, 0.1667, 0.2395], ["C", 0.3333, 0.5, 0.2395], ["C", 0.5, 0.8333, 0.2395], ["C", 0.5, 0.3333, 0.2395], ["C", 0.6667, 0.6667, 0.2395], ["C", 0.8333, 0.0, 0.2395], ["C", 0.6667, 0.1667, 0.2395], ["C", 0.8333, 0.5, 0.2395], ["C", 0.0, 0.8333, 0.2395], ["C", 0.0, 0.3333, 0.2395], ["H", 0.1667, 0.6667, 0.2635], ["H", 0.3333, 0.0, 0.2635], ["H", 0.1667, 0.1667, 0.2635], ["H", 0.3333, 0.5, 0.2635], ["H", 0.5, 0.8333, 0.2635], ["H", 0.5, 0.3333, 0.2635], ["H", 0.6667, 0.6667, 0.2635], ["H", 0.8333, 0.0, 0.2635], ["H", 0.6667, 0.1667, 0.2635], ["H", 0.8333, 0.5, 0.2635], ["H", 0.0, 0.8333, 0.2635], ["H", 0.0, 0.3333, 0.2635], ["O", 0.4672, 0.4038, 0.79], ["O", 0.069, 0.8065, 0.833], ["O", 0.828, 0.1567, 0.6508], ["O", 0.3972, 0.5415, 0.8409], ["O", 0.4483, 0.0726, 0.6996], ["O", 0.3829, 0.9633, 0.8526], ["O", 0.3514, 0.1643, 0.9652], ["O", 0.1683, 0.842, 0.6524], ["O", 0.0198, 0.0685, 0.7939], ["O", 0.3353, 0.8621, 0.9154], ["O", 0.21, 0.5754, 0.8804], ["Ta", 0.1645, 0.6007, 0.7334], ["O", 0.3686, 0.3818, 0.7015], ["O", 0.7514, 0.6968, 0.9095], ["O", 0.3415, 0.1816, 0.6524], ["Ta", 0.8504, 0.4047, 0.7584], ["Ta", 0.3171, 0.0191, 0.9358], ["O", 0.4989, 0.6658, 0.693], ["Ta", 0.4849, 0.8327, 0.9347], ["O", 0.4621, 0.1551, 0.9087], ["O", 0.994, 0.9877, 0.9629], ["Dy", 0.6275, 0.4727, 0.9287], ["O", 0.4618, 0.2742, 0.7369], ["O", 0.2146, 0.7758, 0.7143], ["Ta", 0.6696, 0.6539, 0.6778], ["Dy", 0.1636, 0.7562, 0.8709], ["O", 0.966, 0.5309, 0.862], ["Dy", 0.0487, 0.0981, 0.7467], ["O", 0.7081, 0.3151, 0.7926], ["Dy", 0.8707, 0.1409, 0.8177], ["Ta", 0.3688, 0.1843, 0.6951], ["O", 0.3243, 0.6227, 0.7542], ["Dy", 0.045, 0.8324, 0.6917], ["O", 0.6277, 0.0022, 0.8304], ["O", 0.6515, 0.3277, 0.6491], ["Ta", 0.9283, 0.8223, 0.9304], ["O", 0.63, 0.9811, 0.9066], ["Ta", 0.359, 0.5193, 0.8806], ["Ta", 0.8506, 0.3405, 0.9403], ["O", 0.1783, 0.0974, 0.842], ["Ta", 0.5262, 0.2776, 0.8049], ["O", 0.9779, 0.4899, 0.6513], ["O", 0.5071, 0.4968, 0.9631], ["Dy", 0.3277, 0.204, 0.8766], ["O", 0.5029, 0.5187, 0.6485], ["O", 0.6968, 0.5215, 0.6975], ["Ta", 0.8311, 0.0135, 0.6776], ["Dy", 0.4294, 0.8648, 0.6845], ["O", 0.6583, 0.9797, 0.7032], ["O", 0.8324, 0.1774, 0.9625], ["Ta", 0.3243, 0.5023, 0.675], ["O", 0.0699, 0.3635, 0.8287], ["O", 0.233, 0.3379, 0.7583], ["O", 0.8383, 0.6731, 0.9626], ["O", 0.5073, 0.9934, 0.6476], ["O", 0.3482, 0.688, 0.9624], ["O", 0.4814, 0.9915, 0.9625], ["Ta", 0.015, 0.9429, 0.8256], ["O", 0.193, 0.3551, 0.6487], ["O", 0.1943, 0.3222, 0.8853], ["O", 0.8045, 0.5539, 0.7616], ["O", 0.7439, 0.3526, 0.9085], ["O", 0.981, 0.0035, 0.6517], ["O", 0.8224, 0.6759, 0.6493], ["O", 0.8188, 0.8308, 0.6958], ["Ta", 0.0167, 0.397, 0.8683], ["O", 0.9049, 0.9694, 0.9098], ["O", 0.5317, 0.2728, 0.8458], ["O", 0.4713, 0.4325, 0.893], ["O", 0.1701, 0.8642, 0.9632], ["Dy", 0.7166, 0.8566, 0.8836], ["O", 0.8336, 0.7769, 0.7997], ["O", 0.1898, 0.0639, 0.9146], ["O", 0.9809, 0.8472, 0.7418], ["Dy", 0.2522, 0.5149, 0.7997], ["Dy", 0.6119, 0.1369, 0.8765], ["O", 0.4831, 0.6989, 0.9034], ["O", 0.8667, 0.9561, 0.8462], ["O", 0.4006, 0.0836, 0.7961], ["O", 0.162, 0.3271, 0.9636], ["O", 0.9394, 0.1353, 0.7083], ["Ta", 0.7987, 0.7368, 0.7606], ["O", 0.7346, 0.2526, 0.7292], ["O", 0.3225, 0.7421, 0.8118], ["O", 0.038, 0.7764, 0.9069], ["Ta", 0.4431, 0.9378, 0.8143], ["O", 0.1801, 0.064, 0.7076], ["O", 0.9533, 0.5087, 0.721], ["Ta", 0.7119, 0.056, 0.7449], ["O", 0.6857, 0.3425, 0.9642], ["O", 0.3333, 0.6619, 0.6496], ["Dy", 0.8038, 0.3752, 0.6829], ["O", 0.5577, 0.9823, 0.7701], ["O", 0.8365, 0.2197, 0.8612], ["Dy", 0.0661, 0.1838, 0.9279], ["O", 0.1864, 0.4959, 0.7018], ["O", 0.9811, 0.3312, 0.9123], ["O", 0.0528, 0.507, 0.7716], ["O", 0.6401, 0.8444, 0.9616], ["O", 0.7867, 0.9304, 0.7537], ["O", 0.8691, 0.2099, 0.7695], ["Ta", 0.4285, 0.424, 0.7463], ["O", 0.6761, 0.8387, 0.6495], ["O", 0.9851, 0.5003, 0.9632], ["O", 0.593, 0.6161, 0.7485]]}, "structure_after_r2scan": {"lattice_angstrom": [[9.228, 5.328, 0.0], [-9.228, 5.328, 0.0], [0.0, 0.0, 44.683]], "sites_fractional": [["Si", 0.998, 0.5, 0.6156], ["Si", 0.168, 0.8338, 0.6163], ["Si", 0.9987, 0.0019, 0.6133], ["Si", 0.1695, 0.3331, 0.6115], ["Si", 0.333, 0.6654, 0.6124], ["Si", 0.3353, 0.1661, 0.6152], ["Si", 0.5031, 0.5009, 0.6112], ["Si", 0.6669, 0.8336, 0.6124], ["Si", 0.5014, 0.9989, 0.6129], ["Si", 0.666, 0.3334, 0.6145], ["Si", 0.8346, 0.668, 0.6123], ["Si", 0.8319, 0.1666, 0.6129], ["C", 0.1658, 0.6664, 0.6007], ["C", 0.3333, 0.9999, 0.6004], ["C", 0.1681, 0.1652, 0.5998], ["C", 0.3353, 0.5006, 0.5982], ["C", 0.4997, 0.8311, 0.5988], ["C", 0.4994, 0.3322, 0.5998], ["C", 0.6682, 0.668, 0.5985], ["C", 0.8326, 0.001, 0.5989], ["C", 0.6675, 0.168, 0.5993], ["C", 0.8333, 0.5003, 0.5997], ["C", 0.0023, 0.8358, 0.6003], ["C", 0.0006, 0.3337, 0.6003], ["Si", 0.1661, 0.6668, 0.5578], ["Si", 0.3328, 0.9998, 0.5578], ["Si", 0.1671, 0.1658, 0.5572], ["Si", 0.3338, 0.5004, 0.5564], ["Si", 0.4998, 0.8327, 0.5568], ["Si", 0.4997, 0.3325, 0.5572], ["Si", 0.6669, 0.6669, 0.5565], ["Si", 0.8329, 0.0002, 0.5568], ["Si", 0.6669, 0.1671, 0.5572], ["Si", 0.8334, 0.4998, 0.5574], ["Si", 0.001, 0.834, 0.5575], ["Si", 0.9997, 0.3335, 0.5573], ["C", 0.1667, 0.5, 0.543], ["C", 0.3333, 0.8333, 0.543], ["C", 0.1667, 1.0, 0.543], ["C", 0.3333, 0.3333, 0.543], ["C", 0.5, 0.6667, 0.543], ["C", 0.5, 0.1667, 0.543], ["C", 0.6667, 0.5, 0.543], ["C", 0.8333, 0.8333, 0.543], ["C", 0.6667, 1.0, 0.543], ["C", 0.8333, 0.3333, 0.543], ["C", 0.0, 0.6667, 0.543], ["C", 0.0, 0.1667, 0.543], ["Si", 0.1667, 0.5, 0.5006], ["Si", 0.3333, 0.8333, 0.5006], ["Si", 0.1667, 1.0, 0.5006], ["Si", 0.3333, 0.3333, 0.5006], ["Si", 0.5, 0.6667, 0.5006], ["Si", 0.5, 0.1667, 0.5006], ["Si", 0.6667, 0.5, 0.5006], ["Si", 0.8333, 0.8333, 0.5006], ["Si", 0.6667, 1.0, 0.5006], ["Si", 0.8333, 0.3333, 0.5006], ["Si", 0.0, 0.6667, 0.5006], ["Si", 0.0, 0.1667, 0.5006], ["C", 0.1667, 0.6667, 0.4865], ["C", 0.3333, 0.0, 0.4865], ["C", 0.1667, 0.1667, 0.4865], ["C", 0.3333, 0.5, 0.4865], ["C", 0.5, 0.8333, 0.4865], ["C", 0.5, 0.3333, 0.4865], ["C", 0.6667, 0.6667, 0.4865], ["C", 0.8333, 0.0, 0.4865], ["C", 0.6667, 0.1667, 0.4865], ["C", 0.8333, 0.5, 0.4865], ["C", 0.0, 0.8333, 0.4865], ["C", 0.0, 0.3333, 0.4865], ["Si", 0.1667, 0.6667, 0.4442], ["Si", 0.3333, 0.0, 0.4442], ["Si", 0.1667, 0.1667, 0.4442], ["Si", 0.3333, 0.5, 0.4442], ["Si", 0.5, 0.8333, 0.4442], ["Si", 0.5, 0.3333, 0.4442], ["Si", 0.6667, 0.6667, 0.4442], ["Si", 0.8333, 0.0, 0.4442], ["Si", 0.6667, 0.1667, 0.4442], ["Si", 0.8333, 0.5, 0.4442], ["Si", 0.0, 0.8333, 0.4442], ["Si", 0.0, 0.3333, 0.4442], ["C", 1.0, 0.5, 0.4303], ["C", 0.1667, 0.8333, 0.4303], ["C", 0.0, 0.0, 0.4303], ["C", 0.1667, 0.3333, 0.4303], ["C", 0.3333, 0.6667, 0.4303], ["C", 0.3333, 0.1667, 0.4303], ["C", 0.5, 0.5, 0.4303], ["C", 0.6667, 0.8333, 0.4303], ["C", 0.5, 1.0, 0.4303], ["C", 0.6667, 0.3333, 0.4303], ["C", 0.8333, 0.6667, 0.4303], ["C", 0.8333, 0.1667, 0.4303], ["Si", 1.0, 0.5, 0.3879], ["Si", 0.1667, 0.8333, 0.3879], ["Si", 0.0, 0.0, 0.3879], ["Si", 0.1667, 0.3333, 0.3879], ["Si", 0.3333, 0.6667, 0.3879], ["Si", 0.3333, 0.1667, 0.3879], ["Si", 0.5, 0.5, 0.3879], ["Si", 0.6667, 0.8333, 0.3879], ["Si", 0.5, 1.0, 0.3879], ["Si", 0.6667, 0.3333, 0.3879], ["Si", 0.8333, 0.6667, 0.3879], ["Si", 0.8333, 0.1667, 0.3879], ["C", 0.1667, 0.6667, 0.3738], ["C", 0.3333, 0.0, 0.3738], ["C", 0.1667, 0.1667, 0.3738], ["C", 0.3333, 0.5, 0.3738], ["C", 0.5, 0.8333, 0.3738], ["C", 0.5, 0.3333, 0.3738], ["C", 0.6667, 0.6667, 0.3738], ["C", 0.8333, 0.0, 0.3738], ["C", 0.6667, 0.1667, 0.3738], ["C", 0.8333, 0.5, 0.3738], ["C", 0.0, 0.8333, 0.3738], ["C", 0.0, 0.3333, 0.3738], ["H", 0.1667, 0.6667, 0.3498], ["H", 0.3333, 0.0, 0.3498], ["H", 0.1667, 0.1667, 0.3498], ["H", 0.3333, 0.5, 0.3498], ["H", 0.5, 0.8333, 0.3498], ["H", 0.5, 0.3333, 0.3498], ["H", 0.6667, 0.6667, 0.3498], ["H", 0.8333, 0.0, 0.3498], ["H", 0.6667, 0.1667, 0.3498], ["H", 0.8333, 0.5, 0.3498], ["H", 0.0, 0.8333, 0.3498], ["H", 0.0, 0.3333, 0.3498], ["Si", 0.998, 0.4997, 0.0001], ["Si", 0.1638, 0.8352, 0.9997], ["Si", 0.9992, 0.9969, 0.0], ["Si", 0.1673, 0.3325, 0.9995], ["Si", 0.3332, 0.665, 0.9995], ["Si", 0.3365, 0.1662, 0.0009], ["Si", 0.4998, 0.4988, 0.9988], ["Si", 0.6615, 0.8331, 0.9987], ["Si", 0.4956, 0.9964, 0.0002], ["Si", 0.667, 0.3335, 0.001], ["Si", 0.833, 0.6677, 0.9999], ["Si", 0.8323, 0.1651, 0.0006], ["C", 0.1656, 0.6669, 0.0125], ["C", 0.3318, 0.9978, 0.0146], ["C", 0.1669, 0.1648, 0.0136], ["C", 0.3333, 0.4994, 0.0135], ["C", 0.4978, 0.8325, 0.0143], ["C", 0.501, 0.3336, 0.0143], ["C", 0.6661, 0.6683, 0.0129], ["C", 0.8318, 0.9985, 0.013], ["C", 0.6644, 0.164, 0.0136], ["C", 0.833, 0.5012, 0.0142], ["C", 0.9983, 0.8319, 0.0145], ["C", 0.999, 0.3331, 0.0138], ["Si", 0.1664, 0.6667, 0.0558], ["Si", 0.3329, 0.9992, 0.0565], ["Si", 0.1668, 0.1662, 0.056], ["Si", 0.3335, 0.5, 0.0559], ["Si", 0.4996, 0.833, 0.0563], ["Si", 0.5002, 0.3336, 0.0563], ["Si", 0.6664, 0.6672, 0.0557], ["Si", 0.8328, 0.9994, 0.056], ["Si", 0.6659, 0.1658, 0.0563], ["Si", 0.8333, 0.5005, 0.0564], ["Si", 0.9997, 0.833, 0.0564], ["Si", 0.9999, 0.3333, 0.0562], ["C", 0.1667, 0.5, 0.0703], ["C", 0.3333, 0.8333, 0.0703], ["C", 0.1667, 1.0, 0.0703], ["C", 0.3333, 0.3333, 0.0703], ["C", 0.5, 0.6667, 0.0703], ["C", 0.5, 0.1667, 0.0703], ["C", 0.6667, 0.5, 0.0703], ["C", 0.8333, 0.8333, 0.0703], ["C", 0.6667, 1.0, 0.0703], ["C", 0.8333, 0.3333, 0.0703], ["C", 0.0, 0.6667, 0.0703], ["C", 0.0, 0.1667, 0.0703], ["Si", 0.1667, 0.5, 0.1127], ["Si", 0.3333, 0.8333, 0.1127], ["Si", 0.1667, 1.0, 0.1127], ["Si", 0.3333, 0.3333, 0.1127], ["Si", 0.5, 0.6667, 0.1127], ["Si", 0.5, 0.1667, 0.1127], ["Si", 0.6667, 0.5, 0.1127], ["Si", 0.8333, 0.8333, 0.1127], ["Si", 0.6667, 1.0, 0.1127], ["Si", 0.8333, 0.3333, 0.1127], ["Si", 0.0, 0.6667, 0.1127], ["Si", 0.0, 0.1667, 0.1127], ["C", 0.1667, 0.6667, 0.1268], ["C", 0.3333, 0.0, 0.1268], ["C", 0.1667, 0.1667, 0.1268], ["C", 0.3333, 0.5, 0.1268], ["C", 0.5, 0.8333, 0.1268], ["C", 0.5, 0.3333, 0.1268], ["C", 0.6667, 0.6667, 0.1268], ["C", 0.8333, 0.0, 0.1268], ["C", 0.6667, 0.1667, 0.1268], ["C", 0.8333, 0.5, 0.1268], ["C", 0.0, 0.8333, 0.1268], ["C", 0.0, 0.3333, 0.1268], ["Si", 0.1667, 0.6667, 0.1691], ["Si", 0.3333, 0.0, 0.1691], ["Si", 0.1667, 0.1667, 0.1691], ["Si", 0.3333, 0.5, 0.1691], ["Si", 0.5, 0.8333, 0.1691], ["Si", 0.5, 0.3333, 0.1691], ["Si", 0.6667, 0.6667, 0.1691], ["Si", 0.8333, 0.0, 0.1691], ["Si", 0.6667, 0.1667, 0.1691], ["Si", 0.8333, 0.5, 0.1691], ["Si", 0.0, 0.8333, 0.1691], ["Si", 0.0, 0.3333, 0.1691], ["C", 1.0, 0.5, 0.183], ["C", 0.1667, 0.8333, 0.183], ["C", 0.0, 0.0, 0.183], ["C", 0.1667, 0.3333, 0.183], ["C", 0.3333, 0.6667, 0.183], ["C", 0.3333, 0.1667, 0.183], ["C", 0.5, 0.5, 0.183], ["C", 0.6667, 0.8333, 0.183], ["C", 0.5, 1.0, 0.183], ["C", 0.6667, 0.3333, 0.183], ["C", 0.8333, 0.6667, 0.183], ["C", 0.8333, 0.1667, 0.183], ["Si", 1.0, 0.5, 0.2254], ["Si", 0.1667, 0.8333, 0.2254], ["Si", 0.0, 0.0, 0.2254], ["Si", 0.1667, 0.3333, 0.2254], ["Si", 0.3333, 0.6667, 0.2254], ["Si", 0.3333, 0.1667, 0.2254], ["Si", 0.5, 0.5, 0.2254], ["Si", 0.6667, 0.8333, 0.2254], ["Si", 0.5, 1.0, 0.2254], ["Si", 0.6667, 0.3333, 0.2254], ["Si", 0.8333, 0.6667, 0.2254], ["Si", 0.8333, 0.1667, 0.2254], ["C", 0.1667, 0.6667, 0.2395], ["C", 0.3333, 0.0, 0.2395], ["C", 0.1667, 0.1667, 0.2395], ["C", 0.3333, 0.5, 0.2395], ["C", 0.5, 0.8333, 0.2395], ["C", 0.5, 0.3333, 0.2395], ["C", 0.6667, 0.6667, 0.2395], ["C", 0.8333, 0.0, 0.2395], ["C", 0.6667, 0.1667, 0.2395], ["C", 0.8333, 0.5, 0.2395], ["C", 0.0, 0.8333, 0.2395], ["C", 0.0, 0.3333, 0.2395], ["H", 0.1667, 0.6667, 0.2635], ["H", 0.3333, 0.0, 0.2635], ["H", 0.1667, 0.1667, 0.2635], ["H", 0.3333, 0.5, 0.2635], ["H", 0.5, 0.8333, 0.2635], ["H", 0.5, 0.3333, 0.2635], ["H", 0.6667, 0.6667, 0.2635], ["H", 0.8333, 0.0, 0.2635], ["H", 0.6667, 0.1667, 0.2635], ["H", 0.8333, 0.5, 0.2635], ["H", 0.0, 0.8333, 0.2635], ["H", 0.0, 0.3333, 0.2635], ["O", 0.4237, 0.361, 0.7907], ["O", 0.068, 0.7685, 0.8302], ["O", 0.8294, 0.1601, 0.6511], ["O", 0.4005, 0.5207, 0.8426], ["O", 0.4352, 0.0465, 0.7002], ["O", 0.3816, 0.9214, 0.8515], ["O", 0.3541, 0.157, 0.9646], ["O", 0.1645, 0.83, 0.6529], ["O", 0.0214, 0.0301, 0.7935], ["O", 0.3297, 0.8427, 0.9166], ["O", 0.2084, 0.5538, 0.8809], ["Ta", 0.162, 0.561, 0.7338], ["O", 0.3662, 0.3622, 0.7003], ["O", 0.7606, 0.6914, 0.9101], ["O", 0.3387, 0.1695, 0.6524], ["Ta", 0.8464, 0.3673, 0.7593], ["Ta", 0.3184, 0.0063, 0.9361], ["O", 0.502, 0.6528, 0.694], ["Ta", 0.4827, 0.8189, 0.9351], ["O", 0.4516, 0.1265, 0.9059], ["O", 0.9934, 0.9844, 0.9633], ["Dy", 0.6332, 0.4717, 0.9295], ["O", 0.4335, 0.2401, 0.737], ["O", 0.2152, 0.7391, 0.7163], ["Ta", 0.6784, 0.6558, 0.6781], ["Dy", 0.1609, 0.7322, 0.8704], ["O", 0.9659, 0.5025, 0.8612], ["Dy", 0.034, 0.0479, 0.7447], ["O", 0.6833, 0.2849, 0.7903], ["Dy", 0.8736, 0.1071, 0.8184], ["Ta", 0.3494, 0.1521, 0.6954], ["O", 0.3217, 0.5559, 0.7522], ["Dy", 0.0247, 0.7723, 0.6922], ["O", 0.6299, 0.9858, 0.8282], ["O", 0.6639, 0.3311, 0.6507], ["Ta", 0.9418, 0.8208, 0.9305], ["O", 0.6236, 0.9649, 0.906], ["Ta", 0.3603, 0.5031, 0.8821], ["Ta", 0.8463, 0.3298, 0.9401], ["O", 0.1577, 0.0479, 0.8459], ["Ta", 0.4997, 0.2404, 0.8024], ["O", 0.9835, 0.4903, 0.6519], ["O", 0.5086, 0.494, 0.9631], ["Dy", 0.3183, 0.1841, 0.8768], ["O", 0.5108, 0.5143, 0.6488], ["O", 0.7427, 0.5615, 0.7017], ["Ta", 0.8381, 0.0098, 0.6767], ["Dy", 0.4299, 0.8495, 0.6842], ["O", 0.6573, 0.9644, 0.7023], ["O", 0.8292, 0.1697, 0.9628], ["Ta", 0.3298, 0.4893, 0.6739], ["O", 0.0717, 0.3302, 0.8294], ["O", 0.2003, 0.2817, 0.7561], ["O", 0.8415, 0.6724, 0.9627], ["O", 0.5079, 0.9875, 0.6483], ["O", 0.3463, 0.6777, 0.9629], ["O", 0.4781, 0.9824, 0.9625], ["Ta", 0.0055, 0.9, 0.8246], ["O", 0.1955, 0.3463, 0.6479], ["O", 0.191, 0.3044, 0.886], ["O", 0.808, 0.5215, 0.7624], ["O", 0.7357, 0.3348, 0.9083], ["O", 0.9837, 0.0133, 0.6501], ["O", 0.8275, 0.6742, 0.6491], ["O", 0.8305, 0.8364, 0.6944], ["Ta", 0.0166, 0.3694, 0.8685], ["O", 0.9072, 0.9613, 0.9099], ["O", 0.5097, 0.237, 0.8434], ["O", 0.4663, 0.4108, 0.8952], ["O", 0.1607, 0.8548, 0.9629], ["Dy", 0.7187, 0.8431, 0.8846], ["O", 0.8247, 0.7387, 0.7987], ["O", 0.1836, 0.0475, 0.9164], ["O", 0.9686, 0.8046, 0.7406], ["Dy", 0.2562, 0.4759, 0.8009], ["Dy", 0.6071, 0.1147, 0.8741], ["O", 0.4844, 0.6822, 0.9048], ["O", 0.8554, 0.9135, 0.8451], ["O", 0.3844, 0.0415, 0.7956], ["O", 0.1628, 0.3253, 0.9638], ["O", 0.9331, 0.1239, 0.7096], ["Ta", 0.7872, 0.6897, 0.7599], ["O", 0.7324, 0.2252, 0.7293], ["O", 0.3303, 0.7074, 0.8081], ["O", 0.0397, 0.7639, 0.9056], ["Ta", 0.4412, 0.9045, 0.8123], ["O", 0.16, 0.0197, 0.7054], ["O", 0.9553, 0.4722, 0.7213], ["Ta", 0.7065, 0.0255, 0.7446], ["O", 0.6851, 0.3375, 0.9642], ["O", 0.3368, 0.6534, 0.6499], ["Dy", 0.8168, 0.3371, 0.681], ["O", 0.546, 0.944, 0.7681], ["O", 0.8374, 0.1888, 0.8619], ["Dy", 0.0661, 0.1752, 0.9293], ["O", 0.1825, 0.4688, 0.6998], ["O", 0.977, 0.3159, 0.9125], ["O", 0.0527, 0.4706, 0.772], ["O", 0.6399, 0.8396, 0.962], ["O", 0.7828, 0.9022, 0.7529], ["O", 0.851, 0.1772, 0.7723], ["Ta", 0.3979, 0.3929, 0.7458], ["O", 0.6779, 0.8356, 0.6497], ["O", 0.9817, 0.4907, 0.9627], ["O", 0.5812, 0.5725, 0.7511]]}, "definitions": "The barrier for holes is the channel's valence edge less the insulator's, and that for electrons is the insulator's conduction edge less the channel's. By our own rule, the glass's valence edge passes over one filled level for every 20 anions, which in oxides usually puts it 0.2 to 0.7 eV under the highest, and with nitrogen can put it further. Its conduction edge passes over up to as many empty levels that are spread over fewer than ten atoms.", "run_times": ["r²SCAN and HSE06 on the channel's crystal in our DFT code (8 atoms): 8 s on 16 vCPUs (Intel Xeon).", "melt, quench and vibrations of the glass with PET-MAD, 6 runs (93 atoms): 1,343 to 2,155 s each on 4 vCPUs (AMD EPYC).", "r²SCAN relaxation of the glass in our DFT code, 6 runs (93 atoms): 147 to 464 s each on 16 vCPUs (AMD EPYC, Intel Xeon).", "levels of the glass in our DFT code, once with HSE06 and twice with dielectric-dependent PBE0, 6 runs (93 atoms): 203 to 456 s each on 16 vCPUs (AMD EPYC, Intel Xeon).", "melt and quench of the insulator on the channel with PET-MAD, 10 runs (273 atoms): 717 to 4,980 s each on 16 vCPUs (AMD EPYC, Intel Xeon).", "r²SCAN relaxation of the stack in our DFT code, 10 runs (369 atoms): 202 to 320 s each on 16 vCPUs (AMD EPYC)."]}